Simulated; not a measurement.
{"formula": "NdAuIn", "space_group": "P-62m", "property": "surface energy and work function", "of": {"face": "(0 0 0 1)", "terminations": ["Au2In3, with Nd3Au at 2.08 Å beneath it as cut", "Nd3Au, with Au2In3 at 2.07 Å beneath it as cut"]}, "method": {"name": "r²SCAN on a slab", "program": "our DFT code", "known_error": "In our r²SCAN tests, work functions were 0.2 eV too low on average and up to 0.7 (37 faces of 16 crystals), and five elements' mean surface energies within 21% of measurement; compounds' are untested."}, "notes": ["The surface stress is rough: in our test on one face of a metal, it went from 0.8 to 1.9 N/m with the mesh and the thickness.", "The cut breaks 17.1 Nd–In (3.36 to 3.48 Å), 11.4 Nd–Au (3.14 Å) and 5.7 Au–In (2.86 Å) bonds per nm², for the two new faces together.", "The slab's two sides differ, so its energy and stress are their means, and any pair of numbers is in the order of the terminations.", "The slab is bare and stoichiometric. A learned potential (PET-OMat) chose its cut and starting positions, from which r²SCAN relaxed it, with its middle held. A reconstruction may have been missed, and no other thickness was tried.", "The values leave out spin–orbit coupling.", "The remaining notes are on the crystal's structure and ground state.", "Nd is calculated as trivalent, with its 4f electrons held in the core, so their moment and levels are left out. Its PAW file is pslibrary's, regenerated with an added f projector that was set by agreement with VASP.", "The ground state's values with spin–orbit coupling are our DFT code's without it, plus the changes that VASP finds in r²SCAN, since our DFT code can't add it with our PAW files that hold 4f electrons in the core."], "caution": "The crystal's structure or ground state is in some doubt; see the notes after the results.", "structure": {"cell": {"a": 7.803, "c": 4.15}, "sites": [["Nd", "3f", 0.4094, 0, 0], ["Au", "1a", 0, 0, 0], ["Au", "2d", "1/3", "2/3", 0.5], ["In", "3g", 0.7478, 0, 0.5]], "relaxed_in": "r²SCAN", "starting_structure": "a measured one from the Crystallography Open Database", "slab": {"atoms": 27, "thickness_A": 12.4, "surface_cell": {"a": 7.8, "b": 7.8, "gamma": 120.0}}}, "values": {"mean_surface_energy_J_per_m2": 1.22, "work_function_eV": [4.3, 2.89], "mean_tensile_surface_stress_averaged_over_directions_N_per_m": 0.8, "outer_atoms_move_out_from_slab_middle_A": [{"Au": -0.17, "In": 0.09}, {"Nd": -0.13, "Au": -0.07}]}, "ground_state": {"method": "r²SCAN", "program": "our DFT code", "energy_above_hull_meV_per_atom": 0, "magnetic_order_without_4f_moments": "none"}, "notes_on_the_results": {"notes": ["The remaining notes are on the crystal's structure and ground state.", "Learned potentials relaxed some other structures of this formula and put them higher, and DFT didn't calculate them, so one may still be lower."]}, "run_times": {"this_property": ["The learned potential PET-OMat, first guess at the structure, which DFT may not use (9 atoms): 11 s on 4 vCPUs (AMD EPYC).", "The learned potential PET-OMat, screening and relaxations of candidate slabs, 3 runs (at most 112 atoms): from 26 s (1 face) to 2.8 min (10 faces) on 16 vCPUs (AMD EPYC), summing to 3.9 min.", "Our DFT code, r²SCAN relaxation in a fixed cell, 5 runs (cell with vacuum): from 30 s (18 atoms, 45 k-points, 5 steps) to 5.0 min (72 atoms, 15 k-points, 5 steps) on 16 vCPUs, summing to 9.3 min.", "Our DFT code, r²SCAN single point, 3 runs: from 6 s (36 atoms, 49 k-points, cell with vacuum) to 13 s (72 atoms, 28 k-points, cell with vacuum) on one H100 GPU, summing to 28 s.", "Our DFT code, r²SCAN single point, 3 runs (9 atoms): from 31 s (784 k-points) to 5.1 min (1,127 k-points) on 4 vCPUs, summing to 7.7 min.", "Our DFT code, r²SCAN single point, 4 runs: from 36 s (18 atoms, 98 k-points, cell with vacuum) to 90 s (36 atoms, 56 k-points, cell with vacuum) on 16 vCPUs (AMD EPYC), summing to 3.9 min.", "Together these used 5.1 vCPU-hours and 28 s of an H100.", "These runs were for 5 cuts of its faces together."]}}